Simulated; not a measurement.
{"material": "amorphous Al₂SiO₅", "defect": "Co in place of Al", "method": "These results are calculated by density functional theory, in the hybrid HSE06 unless a key names another functional. The film is modelled by 6 periodic cells, with no surface, which were chosen from 8 for a low energy, a wide gap and few dangling bonds. First the learned potential PET-MAD-S 1.6 quenched them from the melt at about 70 K/ps, with springs to keep hot anions from pairing. r²SCAN then aged each by keeping whichever of over 100 local disturbances lowered it, and r²SCAN+rVV10 relaxed it to zero stress. Plain r²SCAN then relaxed its atoms once more. Each site is a random Al atom of a cell. The film only relaxes about the defect, and isn't melted or annealed with it, so an impurity that was there during growth may be bonded otherwise. Our plane-wave PAW DFT code relaxed each charge at fixed volume and spin, first in r²SCAN (500 eV) from distorted starts and from the neighbouring charges' structures, and then in HSE06 (450 eV) from the best of those, at the k-point (¼, ¼, ¼), with Γ too for the band edges. Spin–orbit coupling and zero-point motion are left out. Charged cells have Kumagai and Oba's correction, and vertical levels that of Gake et al., both in our own code, with the film's dielectric constants from perturbation theory in r²SCAN, at Γ in one to three of its cells.", "known_error": "In our tests, mostly on vacancies, H and main-group guests in oxides and nitrides, a site's thermodynamic level in HSE06 moved by 0.05 eV in VASP at the same structures (root mean square), by 0.2 in a cell four times as large, and by 0.2 with 60% more starts, which moved a mean of six sites by 0.1. Most hardly moved, and a few by 1 eV or more. Those starts moved HSE06's vertical levels by 0.4 eV, and formation energies in both HSE06 and r²SCAN by 0.2, apart from two sites in Si₃N₄. Where we compared them, HSE06's gaps of such cells lay from about 1.5 eV under measured ones (SiO₂ and AlN) to about 1 over (Nb₂O₅), so whether a level near an edge is in a real film's gap isn't settled.", "check_against_measurements": "In HSE06, eleven vertical levels in amorphous oxides were 0.9 eV from measured absorption, photoemission and detrapping energies (root mean square), which misses our bar of 0.6, though an absorption also has the attraction that these leave out. The error in a change was 1.2 eV, against 2.1 for predicting none. HSE06's thermodynamic levels in two silicate glasses failed against redox potentials in melts: under 80% of pairs were in order, and changes were worse than predicting none. A melt compensates each charge and these cells don't, and the errors follow the defect's charge, by about 1 eV for each unit.", "warnings": ["Some of these results are doubtful; see the notes after them."], "definitions": "A level is the Fermi level at which two relaxed charges are equal in energy, whatever barrier lies between them. A vertical level keeps the atoms of its first charge, and has no attraction between electron and hole. Each method's edges are its own highest filled and lowest empty levels of the same cell with nothing added. They can be tail states, and they and the film's own traps can lie on the miscoordinated atoms that a fast quench leaves. U is the level at which a charge gains an electron less that at which it loses one. It is given only at sites where every carrier is on or beside the defect, and the spin on the Co changes in both steps with no bond between anions made or broken, so its mean needn't be the difference of the mean levels. A carrier counts as spread if under about half of it lies in a sphere of 15 atoms' volume. So small a cell can't hold a shallow, hydrogen-like state. A state with no unpaired electron is spin-restricted. Each method has its own state of each charge, which is the lowest that it found, except that one with a spread carrier has to be 0.7 eV lower to count, and one with a carrier trapped elsewhere 0.5 eV. Charges that weren't tried can be lower, as the film itself can trap further carriers. A bond is any contact within 0.45 Å of the covalent radii's sum that no third atom bridges at over 80°. Formation energies have the Fermi level at the method's own valence edge, and exchange atoms with fcc Co and fcc Al. They leave out what the glass itself gained, where undoing the defect shows a gain. If the Co held all the change, its formal valence would be the charge plus 3. An atom's spin or share is that in its Voronoi cell.", "charges_tried": ["+1", "0", "−1", "−2"], "site": "4 of 6", "place_angstrom": [10.0, 1.47, 10.23], "bonds_of_the_Al_that_was_there_in_r2scan": "O at 1.77, O at 1.77, O at 1.83, O at 1.86, O at 1.98 Å", "the_host_cells_atoms_by_number_of_bonds_in_r2scan": {"Al": {"4": 18, "5": 10}, "O": {"2": 32, "3": 38}, "Si": {"4": 14}}, "structure_before_relaxing_made_from_the_r2scan_host": {"lattice_angstrom": [[10.926, -0.213, -0.21], [-0.213, 11.129, -0.059], [-0.21, -0.06, 11.373]], "positions_angstrom": {"Al1": [3.69, 10.87, 7.32], "Al2": [9.95, 1.62, 2.02], "Al3": [9.82, 5.96, 1.42], "Al4": [5.88, 5.99, 9.34], "Al5": [1.77, 3.12, 2.97], "Al6": [2.98, 7.51, 5.76], "Al7": [1.18, 3.18, 8.48], "Al8": [6.6, 6.09, 1.2], "Al9": [0.77, 9.32, 4.86], "Al10": [3.62, 2.87, 5.67], "Al11": [2.98, 0.71, 4.6], "Al12": [1.22, 1.07, 0.78], "Al13": [10.4, 7.32, 9.22], "Al14": [5.35, 3.77, 0.96], "Al15": [4.93, 5.33, 3.99], "Al16": [-0.33, 4.64, 10.4], "Al17": [6.81, 1.08, 1.18], "Al18": [8.68, 5.69, 7.91], "Al19": [7.74, 8.17, 2.34], "Al20": [1.74, 6.27, 3.67], "Al21": [2.37, 0.58, 9.77], "Al22": [8.44, 3.48, 0.31], "Al23": [7.26, 8.4, 8.08], "Al24": [7.61, 3.24, 8.7], "Al25": [5.52, 8.25, 11.41], "Al26": [3.51, 3.66, 9.93], "Al27": [5.66, 2.2, 3.63], "O28": [5.34, 9.38, 4.23], "O29": [8.39, 2.62, 10.13], "O30": [2.82, 9.08, 6.75], "O31": [9.15, 1.38, 6.06], "O32": [2.52, 2.31, 9.28], "O33": [1.54, 7.72, 4.74], "O34": [0.38, 2.98, 6.96], "O35": [2.25, 2.08, 1.72], "O36": [2.45, 2.41, 4.42], "O37": [8.39, 6.2, 6.28], "O38": [10.24, 5.56, 8.85], "O39": [7.21, 1.9, 4.26], "O40": [5.42, 5.12, 2.27], "O41": [2.62, 6.77, 0.73], "O42": [5.22, 10.34, 6.67], "O43": [9.47, 3.7, 5.05], "O44": [3.12, 6.6, 7.2], "O45": [8.81, 3.63, 7.47], "O46": [6.91, 8.36, 6.22], "O47": [1.99, 10.75, 8.23], "O48": [2.98, 0.13, 0.08], "O49": [5.92, 7.44, 8.49], "O50": [1.88, 10.49, 4.3], "O51": [1.28, 4.69, 0.01], "O52": [6.09, 6.08, 5.01], "O53": [2.08, 4.69, 8.91], "O54": [3.59, 1.15, 6.25], "O55": [0.25, 9.55, 6.5], "O56": [8.29, 6.78, 1.36], "O57": [5.67, 6.51, 10.99], "O58": [0.54, 6.9, 2.2], "O59": [9.47, 4.91, 2.76], "O60": [1.68, 9.13, 0.89], "O61": [0.85, 8.37, 8.78], "O62": [3.99, 8.98, 11.11], "O63": [0.04, 0.26, 2.01], "O64": [6.2, 10.88, 2.12], "O65": [6.89, 9.19, 10.92], "O66": [9.0, 0.02, 10.45], "O67": [-0.01, 2.99, 3.23], "O68": [3.73, 9.89, 2.17], "O69": [4.34, 0.44, 9.05], "O70": [3.47, 6.31, 4.38], "O71": [5.65, 2.29, 1.85], "O72": [9.34, 0.54, 3.49], "O73": [4.63, 0.71, 3.82], "O74": [8.29, 2.04, 1.42], "O75": [6.45, 0.58, 10.73], "O76": [9.64, 4.75, 0.12], "O77": [10.66, 2.08, 0.48], "O78": [7.29, 4.99, 8.88], "O79": [7.94, 7.64, 3.97], "O80": [6.95, 4.37, 0.49], "O81": [-0.22, 7.35, 11.19], "O82": [8.76, 7.52, 8.55], "O83": [-0.18, 3.1, 9.56], "O84": [0.68, 0.74, 10.4], "O85": [4.88, 2.62, 10.56], "O86": [8.56, 9.61, 1.85], "O87": [3.31, 4.0, 6.83], "O88": [7.45, 10.6, 5.13], "O89": [3.81, 4.4, 0.23], "O90": [4.84, 3.52, 4.49], "O91": [6.32, 2.11, 8.43], "O92": [10.36, 9.16, 3.6], "O93": [4.47, 4.92, 8.95], "O94": [2.35, 4.79, 2.47], "O95": [0.8, 5.05, 4.48], "O96": [7.27, 10.08, 8.53], "O97": [6.11, 7.85, 1.74], "Si98": [10.36, 4.15, 3.81], "Si99": [7.41, 10.44, 10.08], "Si100": [6.18, 9.73, 5.6], "Si101": [4.96, 10.42, 3.03], "Si102": [5.49, 1.43, 9.61], "Si103": [7.39, 6.96, 5.29], "Si104": [1.37, 9.35, 7.61], "Si105": [8.31, 0.87, 4.78], "Si106": [9.75, 2.86, 6.38], "Si107": [3.23, 5.19, 7.86], "Si108": [9.76, 10.24, 2.66], "Si109": [2.5, 5.15, 0.87], "Si110": [3.16, 9.81, 0.66], "Si111": [1.21, 7.61, 0.85], "Co112": [10.0, 1.47, 10.23]}}, "gap_in_hse06_ev": 5.76, "gap_in_r2scan_ev": 4.61, "levels": [{"charges": "+1/0", "above_valence_edge_in_hse06_ev": 0.61, "below_conduction_edge_in_hse06_ev": 5.15, "above_valence_edge_in_r2scan_ev": 0.58}, {"charges": "0/−1", "above_valence_edge_in_hse06_ev": 2.88, "below_conduction_edge_in_hse06_ev": 2.88, "above_valence_edge_in_r2scan_ev": 2.37}, {"charges": "−1/−2", "above_valence_edge_in_hse06_ev": 6.29, "below_conduction_edge_in_hse06_ev": -0.53, "above_valence_edge_in_r2scan_ev": 5.15, "notes_on_hse06": ["Here it lies above the conduction edge, so charge −2 is at best metastable."]}], "vertical_levels": [{"from_charge": "+1", "to_charge": "0", "above_valence_edge_in_hse06_ev": 1.98, "below_conduction_edge_in_hse06_ev": 3.78}, {"from_charge": "0", "to_charge": "+1", "above_valence_edge_in_hse06_ev": -0.49, "below_conduction_edge_in_hse06_ev": 6.25, "notes_on_hse06": ["Here it lies within the valence band."]}, {"from_charge": "0", "to_charge": "−1", "above_valence_edge_in_hse06_ev": 4.24, "below_conduction_edge_in_hse06_ev": 1.52}, {"from_charge": "−1", "to_charge": "0", "above_valence_edge_in_hse06_ev": 1.45, "below_conduction_edge_in_hse06_ev": 4.31}, {"from_charge": "−2", "to_charge": "−1", "above_valence_edge_in_hse06_ev": 4.88, "below_conduction_edge_in_hse06_ev": 0.88}], "u_by_charge_in_hse06_ev": {"0": 2.27, "−1": 3.41}, "states_in_hse06": [{"charge": "+1", "unpaired_electrons": 3, "carriers": "on or beside the defect", "lowest_of_the_charges_tried_at_fermi_levels": "below 0.61 eV", "formation_energy_in_r2scan_ev": 5.06, "correction_included_in_hse06_ev": 0.33, "bonds_of_the_added_Co": "O at 1.76, O at 1.82, O at 1.82, O at 1.88, O at 1.92 Å", "atoms_with_most_spin": [{"atom": "Co112", "spin": 2.43}, {"atom": "O77", "spin": 0.26, "from_the_added_atom_angstrom": 1.9, "bonds": "Al at 1.79, Co at 1.88, Al at 1.91 Å"}, {"atom": "O66", "spin": 0.24, "from_the_added_atom_angstrom": 1.8, "bonds": "Si at 1.63, Co at 1.76 Å"}], "other_minima": [{"uncorrected_energy_over_this_in_hse06_ev": -0.05, "unpaired_electrons": 5, "carriers": "some trapped elsewhere in the film"}, {"uncorrected_energy_over_this_in_hse06_ev": 0.0, "unpaired_electrons": 1}], "unpaired_electrons_tried_in_either_method": [1, 3, 5], "starts": {"HSE06": 3, "r²SCAN": 14}, "largest_force_ev_per_angstrom": 0.023}, {"charge": "0", "unpaired_electrons": 4, "carriers": "on or beside the defect", "lowest_of_the_charges_tried_at_fermi_levels": "above 0.61 eV and below 2.88 eV", "formation_energy_in_r2scan_ev": 5.63, "bonds_of_the_added_Co": "O at 1.80, O at 1.89, O at 1.90, O at 1.95, O at 2.09 Å", "atoms_with_most_spin": [{"atom": "Co112", "spin": 3.2}, {"atom": "O66", "spin": 0.22, "from_the_added_atom_angstrom": 1.8, "bonds": "Si at 1.59, Co at 1.80 Å"}, {"atom": "O77", "spin": 0.18, "from_the_added_atom_angstrom": 1.9, "bonds": "Al at 1.76, Al at 1.89, Co at 1.89 Å"}, {"atom": "O84", "spin": 0.13, "from_the_added_atom_angstrom": 2.0, "bonds": "Al at 1.78, Al at 1.81, Co at 1.95 Å"}], "other_minima": [{"uncorrected_energy_over_this_in_hse06_ev": 0.26, "unpaired_electrons": 2}, {"uncorrected_energy_over_this_in_hse06_ev": 0.46, "unpaired_electrons": 0}], "unpaired_electrons_tried_in_either_method": [0, 2, 4], "starts": {"HSE06": 3, "r²SCAN": 12}, "largest_force_ev_per_angstrom": 0.02}, {"charge": "−1", "unpaired_electrons": 3, "carriers": "on or beside the defect", "lowest_of_the_charges_tried_at_fermi_levels": "above 2.88 eV", "formation_energy_in_r2scan_ev": 8.01, "correction_included_in_hse06_ev": 0.2, "bonds_of_the_added_Co": "O at 1.91, O at 1.98, O at 2.06, O at 2.08, O at 2.12 Å", "atoms_with_most_spin": [{"atom": "Co112", "spin": 2.73}], "other_minima": [{"uncorrected_energy_over_this_in_hse06_ev": 0.55, "unpaired_electrons": 1}], "unpaired_electrons_tried_in_either_method": [1, 3], "starts": {"HSE06": 2, "r²SCAN": 17}, "largest_force_ev_per_angstrom": 0.027, "relaxed_positions_of_atoms_that_moved_over_0.15_angstrom": {"Al2": [9.83, 1.67, 2.11], "Al12": [0.9, 1.28, 0.78], "Al22": [8.6, 3.38, 0.32], "Al25": [5.48, 8.12, 11.46], "O29": [8.24, 2.64, 10.12], "O48": [3.34, 0.06, -0.03], "O62": [3.93, 8.74, 11.13], "O63": [-0.11, 0.35, 2.02], "O66": [8.91, -0.17, 10.72], "O77": [10.45, 2.28, 0.56], "O80": [7.06, 4.31, 0.59], "O84": [0.78, 0.69, 10.51], "Co112": [9.86, 1.34, 10.04]}}, {"charge": "−2", "unpaired_electrons": 2, "carriers": "on or beside the defect", "formation_energy_in_r2scan_ev": 13.16, "correction_included_in_hse06_ev": 0.94, "bonds_of_the_added_Co": "O at 1.94, O at 2.00, O at 2.18, O at 2.21 Å", "atoms_with_most_spin": [{"atom": "Co112", "spin": 1.98}], "other_minima": [{"uncorrected_energy_over_this_in_hse06_ev": -0.36, "unpaired_electrons": 4, "carriers": "some trapped elsewhere in the film"}, {"uncorrected_energy_over_this_in_hse06_ev": -0.36, "unpaired_electrons": 2, "carriers": "some trapped elsewhere in the film"}], "unpaired_electrons_tried_in_either_method": [0, 2, 4], "starts": {"HSE06": 3, "r²SCAN": 18}, "largest_force_ev_per_angstrom": 0.019, "relaxed_positions_of_atoms_that_moved_over_0.15_angstrom": {"Al2": [9.8, 1.72, 2.2], "Al7": [1.13, 3.1, 8.6], "Al12": [0.68, 1.39, 0.62], "Al22": [8.68, 3.36, 0.37], "Al25": [5.49, 8.09, 11.47], "O29": [8.12, 2.66, 10.2], "O35": [2.01, 2.06, 1.52], "O41": [2.65, 6.77, 0.9], "O48": [3.45, 0.02, -0.06], "O55": [0.28, 9.69, 6.44], "O57": [5.74, 6.37, 11.04], "O59": [9.55, 4.79, 2.74], "O62": [3.91, 8.66, 11.16], "O63": [-0.2, 0.42, 1.97], "O65": [6.75, 9.1, 10.93], "O66": [8.95, -0.24, 10.71], "O67": [0.01, 2.91, 3.46], "O69": [4.43, 0.55, 8.98], "O74": [8.16, 2.01, 1.58], "O76": [9.61, 4.89, 0.04], "O77": [10.37, 2.49, 0.71], "O80": [7.11, 4.31, 0.68], "O84": [0.81, 0.61, 10.48], "O88": [7.44, 10.62, 5.28], "Co112": [9.77, 1.28, 9.8]}}], "notes_on_the_results": {"warnings": ["HSE06 often shares a hole between two O in silica, as at five of our six sites of Al there, where spin resonance finds it on one."]}}